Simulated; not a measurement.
{"formula": "Cu6ZnGa3", "space_group": "P2_1/m", "property": "orbital make-up of the electronic states", "method": {"name": "r²SCAN, with Löwdin's projections of the states", "program": "our DFT code", "known_error": "In our tests on 61 crystals, our DFT code and VASP agreed within 0.05 eV on a centre and 1 point on a share nine times in ten, but another choice of orbitals often changes a share by 10 to 60% of itself, and typically moves a centre by 0.1 eV, or by 0.3 for an early metal's d and 0.7 for a metal's p."}, "notes": ["Our DFT code projects the states on free atoms' orbitals, made orthogonal by Löwdin's method, and our own script averages over energy, so counts and shares are approximate.", "A shell's centre is the mean energy of the middle 80% of its filled states, over all its element's atoms, and its marks are the means around their 10% and 90% points. Its count includes its share of the bonds, so a formally empty shell has one too.", "In our tests against measurement (in arXiv:1505.05245 and arXiv:2007.11150), r²SCAN put the d states of Zn and Cd 1.6 to 3.2 eV too high.", "Energies are from the Fermi level, and states are counted down to −12 eV, or −17 for Zn 3d, Ga 4s and Ga 4p. A shell may have gaps between its marks, so its centre is a mean and needn't be a level. Weight in a distant band can pull a mark far out, and the centre too.", "Densities of states are of both spins, and are converged to about 5%, except beside narrow peaks and in dips. Those at the Fermi level are averaged over about 0.1 eV, so beside a steep edge they take in its tail.", "The rest of the states lies in shells that aren't named, such as most elements' outer s, or in no orbital, as between the atoms. Most metals' empty p shells aren't projected on, so their neighbours' counts and shares take in part of that weight."], "values": {"filled_shells": {"Cu 3d": {"electrons_per_atom": 9.7, "centre_eV": -3.51, "lower_mark_eV": -4.8, "upper_mark_eV": -2.4}, "Zn 3d": {"electrons_per_atom": 10.0, "centre_eV": -7.89, "lower_mark_eV": -8.2, "upper_mark_eV": -7.2}, "Ga 4s": {"electrons_per_atom": 1.3, "centre_eV": -7.17, "lower_mark_eV": -10.6, "upper_mark_eV": -1.4}, "Ga 4p": {"electrons_per_atom": 2.7, "centre_eV": -4.31, "lower_mark_eV": -8.7, "upper_mark_eV": -0.8}}, "states_at_the_fermi_level_per_eV_per_atom": 0.25, "mean_states_per_eV_per_atom_in_ranges_from_the_fermi_level": {"−1.5 to 0 eV": 0.31, "−0.3 to 0 eV": 0.27, "0 to 0.3 eV": 0.25, "0 to 1.5 eV": 0.21}, "shares_at_the_fermi_level_percent": {"Ga 4p": 40, "Cu 3d": 22, "Ga 4s": 9, "the rest": 28}, "states_at_the_fermi_level_per_eV_per_atom_of_its_element": {"Cu 3d": 0.094, "Zn 3d": 0.008, "Ga 4s": 0.078, "Ga 4p": 0.34}}, "structure": {"cell": {"a": 7.017, "b": 4.194, "c": 9.15, "beta": 110.35}, "sites": [["Cu", "2e", -0.0009, 0.25, 0.33], ["Cu", "2e", 0.1964, 0.25, 0.1328], ["Cu", "2e", 0.3947, 0.25, 0.9304], ["Cu", "2e", 0.6014, 0.25, 0.731], ["Cu", "2e", 0.7935, 0.25, 0.5322], ["Cu", "2e", 0.9962, 0.25, 0.8298], ["Zn", "2e", 0.3896, 0.25, 0.4293], ["Ga", "2e", 0.1817, 0.25, 0.6282], ["Ga", "2e", 0.5843, 0.25, 0.226], ["Ga", "2e", 0.8063, 0.25, 0.0272]], "relaxed_in": "r²SCAN", "starting_structure": "a calculated one from the Alexandria database"}, "ground_state": {"method": "r²SCAN", "program": "our DFT code", "energy_above_hull_meV_per_atom": 30, "magnetic_order": "none"}, "notes_on_the_results": {"notes": ["Within 1.5 eV of the Fermi level the density of states, per eV and atom and averaged over about 0.1 eV, is highest (0.40) at the lower end of that range. Within 1.5 eV of the Fermi level it is lowest (0.17) at +1.30 eV."]}, "run_times": {"this_property": ["Our DFT code, r²SCAN single point with density of states (20 atoms, 216 k-points, 1,280-point k-mesh for the density of states): 2.2 min on 16 vCPUs (AMD EPYC)."]}}